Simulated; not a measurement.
{"formula": "CrN", "space_group": "Fm-3m", "property": "the band gap in LAK, TASK, mTASK or HLE17, semilocal stand-ins for a hybrid", "method": {"name": "a meta-GGA made for gaps, starting from the crystal as relaxed in r²SCAN", "program": "VASP 6.6.1", "settings": {"functional": "TASK"}, "run_in": "TASK", "in_general": "Each meta-GGA is self-consistent on the ground state's structure and magnetic order, without spin–orbit coupling. In our tests against measured gaps, mean errors for s–p semiconductors and wide-gap insulators were: TASK +0.1 and −0.5 eV, mTASK +0.4 and +0.5, LAK −0.2 and −2.4, HLE17 −0.3 and −1.7, and r²SCAN −0.6 and −2.5. All were low for oxides with empty d shells, and TASK averaged −0.7 in oxides and fluorides. VASP gives the levels, and our own scripts find the band edges. Any check in GPAW calls Libxc through a wrapper of our own for LAK and HLE17, and makes some of its PAW files afresh."}, "structure": {"cell": {"a": 4.142}, "sites": [["Cr", "4a", 0, 0, 0], ["N", "4b", 0.5, 0.5, 0.5]], "relaxed_in": "r²SCAN", "starting_structure": "a measured one from the Crystallography Open Database"}, "values": {"band_gap_in_TASK_in_eV": 0, "excess_of_the_least_direct_gap_over_the_band_gap_in_TASK_in_eV": null}, "notes_on_the_results": {"notes": ["Band gap in TASK, by VASP, on the structure and in the magnetic order that r²SCAN gave: none, or under 0.05 eV, as the valence and conduction bands touch or nearly do. It keeps the ground state's symmetry and order of moments, so a gapped state with the orbitals or the charges ordered otherwise would be missed.", "Band gap in r²SCAN itself, by our DFT code in the ground state: 0.28 eV, indirect.", "Moments within atomic spheres in TASK: Cr 2.49 μB (r²SCAN has 2.33)."]}, "run_times": {"this_calculation": ["VASP, TASK ground state and band-edge search, including its r²SCAN start (8 atoms, 240 k-points, spin-polarised): 42 min on 16 vCPUs (AMD EPYC)."]}}